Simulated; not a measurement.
{"formula": "Na4PaU3N8", "space_group": "R-3m", "property": "relaxed structure and formation energy", "method": {"name": "r²SCAN", "program": "dft", "known_error": "On compounds of Pa to Cm in our tests, with or without rVV10, it missed over 50 measured formation enthalpies by 0.07 to 0.08 eV per atom and 147 volumes by 2.2% on average. Its competing phases and elements may have used any of our builds. Put on one zero, their energies agreed within 0.13 meV per atom in nine of ten, but about one magnetic run in fifty ended in another state."}, "notes": ["A learned potential took the relaxation's first steps, and DFT finished it. No distortion of lower symmetry was looked for, except any that an order of spins or orbitals brings, so the crystal may be unstable against one.", "The values with spin–orbit coupling rest on a further run, with no atom moved and the spins started along c. All the others leave it out. With Pa to Cm we haven't tested the coupling's effect on the formation energy against measurement, and it can differ much between functionals and between programs.", "The hull is built from a list of measured and predicted phases of these elements, in the same method. Most of those were relaxed by a learned potential and then loosely by DFT, which in a few left the potential's cell as it was.", "In our tests the cohesive energies of Th to Cm missed by up to 1 eV per atom.", "A label such as Na1 counts that element's sites, in the structure's order.", "The formation energy is relative to bcc Na, tetragonal Pa, α-U and N₂ molecules.", "Our list of phases has no other structure of this formula, so none was compared.", "Few compounds of Pa have been made, so a missing competing phase is likelier than usual.", "A partly filled 5f shell has several states in r²SCAN, and a calculation can end in one that is up to 0.1 eV per atom above the lowest, with another gap and another ranking of the magnetic orders. In our tests against measurement, r²SCAN bound U₂N₃ too strongly, by 0.12 to 0.15 eV per atom, though it had UN's formation energy right.", "The moments on uranium are the spins alone, without the orbital moment, which opposes the spin and is usually as large or larger. The real moments on uranium, and their order, may be quite different, or they may vanish.", "Protactinium and uranium have no stable isotopes, so this crystal is radioactive.", "With spin–orbit coupling a gap in r²SCAN is usually too narrow, so it needn't be nearer the real one than the gap without.", "r²SCAN can choose the wrong magnetic order, or give one to a crystal that really has none."], "caution": "Some of these results are doubtful; see the notes after them.", "values": {"formation_energy_eV_per_atom": -1.314, "energy_above_hull_meV_per_atom": 0, "cohesive_energy_eV_per_atom": 5.4, "band_gap_eV": 0.84, "density_g_per_cm3": 7.84, "volume_Å3_per_atom": 15.2, "magnetic_order": "ferrimagnetic", "kind_of_order_is_decided_in_this_method": false, "net_moment_μB_per_formula_unit": 1.0, "formation_energy_with_spin_orbit_eV_per_atom": -1.349, "band_gap_with_spin_orbit_eV": 0.63, "dimensions_of_bonding": 3, "is_polar": false, "nearest_neighbours_Å": {"U–N": 2.28, "Pa–N": 2.3, "Na–N": 2.69}, "neighbours": {"Na1": "6 N at 2.69 Å [NaN₆ octahedron, angles 81 to 99°]", "Na2": "6 N (2 at 2.71 and 4 at 2.72 Å) [NaN₆ octahedron, angles 81 to 99°]", "Pa": "6 N at 2.30 Å, 6 Na at 3.47 Å and 6 U at 3.53 Å [PaN₆ octahedron, angles 78 to 102°]", "U": "6 N (4 at 2.28 and 2 at 2.29 Å), 6 Na at 3.47 Å, 4 U at 3.53 Å and 2 Pa at 3.53 Å [UN₆ octahedron, angles 78 to 102°]", "N1": "3 U at 2.29 Å and 3 Na at 2.71 Å", "N2": "2 U at 2.28 Å, 1 Pa at 2.30 Å and 3 Na (1 at 2.69 and 2 at 2.72 Å)"}, "shortest_distances_of_other_pairs_Å": {"Na–Na": 3.53}, "lowest_mixture_of_other_formulas": [{"formula": "NaUN2", "space_group": "R-3m", "share_of_atoms": 0.75, "formation_energy_eV_per_atom": -1.274, "structure_is_from": "Alexandria"}, {"formula": "NaPaN2", "space_group": "R-3m", "share_of_atoms": 0.25, "formation_energy_eV_per_atom": -1.435, "structure_is_from": "OQMD"}], "energy_above_that_mixture_meV_per_atom": 0}, "structure": {"cell": {"a": 7.066, "c": 16.875}, "sites": [["Na", "3a", 0, 0, 0], ["Na", "9e", 0.5, 0, 0], ["Pa", "3b", 0, 0, 0.5], ["U", "9d", 0.5, 0, 0.5], ["N", "6c", 0, 0, 0.2279], ["N", "18h", 0.165, 0.835, 0.1057]], "relaxed_in": "r²SCAN", "before_relaxation": {"source": "a calculated one from the Alexandria database", "space_group": "R-3m", "cell": {"a": 7.076, "c": 17.055}, "sites": [["Na", "3a", 0, 0, 0], ["Na", "9e", 0.5, 0, 0], ["Pa", "3b", 0, 0, 0.5], ["U", "9d", 0.5, 0, 0.5], ["N", "6c", 0, 0, 0.2268], ["N", "18h", 0.1644, 0.8356, 0.1065]]}}, "notes_on_the_results": {"notes": ["Through its 6 N, Na1 shares edges with 6 Na and 6 U, and corners with 6 Pa. Through its 6 N, Na2 shares edges with 6 Na, 2 Pa and 4 U, and corners with 6 U. Through its 6 N, Pa shares edges with 6 Na and 6 U, and corners with 6 Na. Through its 6 N, U shares edges with 6 Na, 2 Pa and 4 U, and corners with 6 Na.", "The magnetic order is undecided, since the lowest states are too close to rank with confidence.", "The gap depends on the order: in r²SCAN and on the same k-points, another state, with opposed spins and no net moment, has a gap that is 0.13 eV wider.", "Whether the band gap is direct is left open, since the calculated cell is nearly 4 copies of a smaller one, whose bands it folds together. r²SCAN puts the filled 5f levels of uranium too high and the empty ones too low, so the real gap may be much wider than r²SCAN's.", "Spin–orbit coupling changes the gap by at most a third, and on average narrows the direct gaps by under a third of the least one, so the bands are taken not to be inverted by it."]}, "run_times": {"relaxation_and_ground_state": ["The learned potential PET-OMat, first guess at the structure, which DFT may not use (16 atoms): 8 s on 4 vCPUs (AMD EPYC).", "r²SCAN single point, 4 runs (16 atoms): from 5 s (4×4×4 k-mesh, light settings) to 21 s (4×4×4 k-mesh, spin-polarised, light settings) on 4 vCPUs, summing to 55 s.", "r²SCAN single point, 9 runs (spin-polarised): from 13 s (32 atoms, 32 k-points, light settings) to 82 s (32 atoms, 108 k-points) on 16 vCPUs (Intel Xeon), summing to 4.9 min.", "r²SCAN relaxation (16 atoms, 80 k-points, spin-polarised, 7 steps): 79 s on 16 vCPUs (Intel Xeon).", "r²SCAN single point with band energies, 3 runs (16 atoms, spin-polarised): from 25 s (4×4×4 k-mesh, bands at 14 k-points) to 35 s (6×6×6 k-mesh, bands at 150 k-points) on 16 vCPUs (Intel Xeon), summing to 88 s.", "r²SCAN+SOC single point with band energies, 2 runs (16 atoms, 4×4×4 k-mesh): 40 s (bands at 14 k-points) and 42 s (with a search for the band edges over many further k-points) on 16 vCPUs (Intel Xeon).", "Together these used 2.5 vCPU-hours."]}}